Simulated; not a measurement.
{"material": "amorphous Hf₀.₆Ti₀.₄O₂ on Si", "family": "amorphous insulators on silicon, germanium and other cubic channels", "design": {"channel": "Si", "host": "Hf", "guest": "Ti", "share": 0.4, "nitrogen": 0}, "what": "one periodic stack of amorphous Hf₀.₆Ti₀.₄O₂ and Si(001), with two interfaces", "formula": "Hf22Ti15O90Si88", "method": "A stack is periodic, with two abrupt interfaces on Si(001), and has no native oxide, interlayer, hydrogen or fixed charge. The insulator has just enough extra anions to take the electrons of the faces' cut bonds. The insulator was melted and quenched between the faces by the learned potential PET-MAD, with every mass set to 25 u, under restraints that keep the channel whole, its back bonds free of anions, the anions apart and the film unpolarised. Then r²SCAN relaxed it for up to about eight steps at one k-point, with the channel's inner planes held, and lined up the two sides by the potentials at their atoms. The insulator's edges are medians over 6 cells of the glass alone, which PET-MAD quenched and r²SCAN relaxed. They are from PBE0 with 1/ε∞ of exact exchange, in one snapshot of PET-MAD's zero-point and 300 K vibrations. The channel's edges are HSE06's at r²SCAN's lattice, with the valence edge raised as spin–orbit coupling raises r²SCAN's. The code is our DFT code, but for the channel's lattice and spin–orbit shift and the glass's ε∞, which are VASP's.", "check_against_measurements": {"summary": "This method failed its check, against internal photoemission from one group on 12 channels and photoemission from seven groups on silicon. Between channels, a change in the insulator's conduction edge over the channel's valence edge was 0.68 eV off (root mean square), where 0.5 was allowed and predicting no change gives 0.70. A change of insulator was 0.69 eV off for electrons, against 0.64, and 0.87 for holes, against 0.92. Without silica, both were about twice as far off as predicting no change. Against internal photoemission, the conduction edges of insulators other than silica lay 0.5 eV too low on silicon, on average, and 0.5 eV too high on germanium. Barriers for holes were 0.7 eV too high on average, and Al₂O₃'s and HfO₂'s on silicon 0.9 to 2.3 eV too high. Nine of the alloy channels weren't compared, SiGe among them. The channel's gap, which the barrier for electrons subtracts, is unchecked, as are the density, the permittivity and the bonds.", "properties": {}}, "caveats": ["The potential feels no long-range field, and it sets where the ions near the interface end up, and so the interface's dipole. Melting eight pairs again in r²SCAN moved their mean barriers by up to 0.7 eV, and the standard errors leave that out.", "A stack has a gap if r²SCAN gives it over 0.3 eV at its one k-point. The others are averaged in, and the mean is unsound if they are the majority.", "By our own rule, a cell is partly crystallised if its cations' strongest Bragg peak is over half a perfect crystal's. Glassy ones have 0.15 to 0.4 of it, and some lie between.", "The hybrid's gaps of these glasses can miss those of real films by about 2 eV either way. Silica's is 9.9 eV against a measured 8.9 (Afanas'ev and Stesmans, 2000)."], "against_photoemission": "This very pair wasn't compared. In the check's HfO₂ on Si, the insulator's conduction edge over the channel's valence edge is 0.65 eV below the median of 3 series of measurements (whose values span 0.1 eV), and the barrier for holes is 1.12 eV above the median of 6 series of measurements (whose values span 0.6 eV). In the check's Hf₀.₇Si₀.₃O₂ on Si, the insulator's conduction edge over the channel's valence edge is 0.37 eV below the median of 2 series of measurements (whose values span 0.5 eV), and the barrier for holes is 1.20 eV above the median of 2 series of measurements (whose values span 0.6 eV). In the check's Hf₀.₉Si₀.₁O₂ on Si, the insulator's conduction edge over the channel's valence edge is 0.25 eV below one group's measured value, and the barrier for holes is 0.63 eV above one group's measured value. This design may miss by another amount.", "this_stack": {"electron_barrier_ev": 1.133, "hole_barrier_ev": 3.082, "r2scan_gap_at_one_k_point_ev": 1.132}, "mean_of_all_stacks": {"electron_barrier_ev": 0.725, "hole_barrier_ev": 3.49, "percent_with_a_gap": 60.0}, "partly_crystallised": false, "strongest_bragg_peak_of_the_cations": 0.236, "mean_atom_of_the_channel_faces": {"bonds_to_insulator_anions": 2.0, "bonds_to_insulator_cations": 0.0, "bonds_along_the_face": 0.0, "share_with_under_four_bonds": 0.0}, "largest_force_left_ev_angstrom": 0.083, "quench_ps": 13.8, "structure_from_learned_potential": {"lattice_angstrom": [[10.88, 0.0, 0.0], [0.0, 10.88, 0.0], [0.0, 0.0, 30.985]], "sites_fractional": [["Si", 0.9656, 0.9724, 0.4403], ["Si", 0.2683, 0.2671, 0.4403], ["Si", 0.0114, 0.5216, 0.4391], ["Si", 0.2169, 0.7306, 0.4416], ["Si", 0.5173, 0.0248, 0.4383], ["Si", 0.7251, 0.2292, 0.4339], ["Si", 0.4735, 0.4744, 0.4371], ["Si", 0.7635, 0.7647, 0.4369], ["Si", 0.1206, 0.3731, 0.3978], ["Si", 0.3703, 0.1246, 0.3953], ["Si", 0.1161, 0.8733, 0.397], ["Si", 0.3669, 0.626, 0.3979], ["Si", 0.6186, 0.3743, 0.393], ["Si", 0.8703, 0.118, 0.3944], ["Si", 0.6197, 0.8748, 0.3959], ["Si", 0.8727, 0.6252, 0.3938], ["Si", 0.9989, 0.2474, 0.3526], ["Si", 0.2454, 0.9973, 0.3528], ["Si", 0.9985, 0.7496, 0.3505], ["Si", 0.246, 0.4987, 0.3523], ["Si", 0.496, 0.2467, 0.3501], ["Si", 0.7459, 0.9958, 0.3504], ["Si", 0.4957, 0.747, 0.3528], ["Si", 0.7475, 0.4991, 0.3511], ["Si", 0.125, 0.125, 0.3072], ["Si", 0.375, 0.375, 0.3072], ["Si", 0.125, 0.625, 0.3072], ["Si", 0.375, 0.875, 0.3072], ["Si", 0.625, 0.125, 0.3072], ["Si", 0.875, 0.375, 0.3072], ["Si", 0.625, 0.625, 0.3072], ["Si", 0.875, 0.875, 0.3072], ["Si", 0.0, 0.0, 0.2633], ["Si", 0.25, 0.25, 0.2633], ["Si", 0.0, 0.5, 0.2633], ["Si", 0.25, 0.75, 0.2633], ["Si", 0.5, 0.0, 0.2633], ["Si", 0.75, 0.25, 0.2633], ["Si", 0.5, 0.5, 0.2633], ["Si", 0.75, 0.75, 0.2633], ["Si", 0.125, 0.375, 0.2195], ["Si", 0.375, 0.125, 0.2195], ["Si", 0.125, 0.875, 0.2195], ["Si", 0.375, 0.625, 0.2195], ["Si", 0.625, 0.375, 0.2195], ["Si", 0.875, 0.125, 0.2195], ["Si", 0.625, 0.875, 0.2195], ["Si", 0.875, 0.625, 0.2195], ["Si", 0.0, 0.25, 0.1756], ["Si", 0.25, 0.0, 0.1756], ["Si", 0.0, 0.75, 0.1756], ["Si", 0.25, 0.5, 0.1756], ["Si", 0.5, 0.25, 0.1756], ["Si", 0.75, 0.0, 0.1756], ["Si", 0.5, 0.75, 0.1756], ["Si", 0.75, 0.5, 0.1756], ["Si", 0.125, 0.125, 0.1317], ["Si", 0.375, 0.375, 0.1317], ["Si", 0.125, 0.625, 0.1317], ["Si", 0.375, 0.875, 0.1317], ["Si", 0.625, 0.125, 0.1317], ["Si", 0.875, 0.375, 0.1317], ["Si", 0.625, 0.625, 0.1317], ["Si", 0.875, 0.875, 0.1317], ["Si", 0.9967, 0.0056, 0.0872], ["Si", 0.2468, 0.2519, 0.0854], ["Si", 0.0, 0.5004, 0.0851], ["Si", 0.2528, 0.7455, 0.0887], ["Si", 0.5014, 0.004, 0.0883], ["Si", 0.7517, 0.2439, 0.0873], ["Si", 0.5003, 0.5033, 0.0882], ["Si", 0.7509, 0.7455, 0.0864], ["Si", 0.1242, 0.3788, 0.038], ["Si", 0.3794, 0.1274, 0.0432], ["Si", 0.1281, 0.8761, 0.0489], ["Si", 0.3792, 0.6278, 0.0424], ["Si", 0.6238, 0.3722, 0.0475], ["Si", 0.8718, 0.1236, 0.0384], ["Si", 0.6253, 0.8782, 0.0455], ["Si", 0.8731, 0.6205, 0.0388], ["Si", 0.9751, 0.2715, 0.9945], ["Si", 0.2695, 0.9787, 0.0048], ["Si", 0.9934, 0.7735, 0.0029], ["Si", 0.2779, 0.4879, 0.9962], ["Si", 0.4825, 0.2767, 0.0004], ["Si", 0.7692, 0.9641, 0.9966], ["Si", 0.4803, 0.7817, 0.001], ["Si", 0.7561, 0.4679, 0.9984], ["O", 0.4077, 0.339, 0.7801], ["O", 0.935, 0.2307, 0.7338], ["O", 0.2119, 0.0814, 0.7217], ["O", 0.248, 0.7897, 0.4889], ["Hf", 0.7597, 0.5804, 0.8466], ["O", 0.2424, 0.9191, 0.8], ["O", 0.441, 0.0781, 0.717], ["O", 0.7221, 0.1944, 0.893], ["Hf", 0.8963, 0.2679, 0.8752], ["O", 0.5489, 0.5292, 0.5705], ["O", 0.4711, 0.8916, 0.7898], ["O", 0.5509, 0.2812, 0.8475], ["O", 0.5959, 0.6529, 0.8789], ["O", 0.945, 0.4823, 0.484], ["Hf", 0.3764, 0.9192, 0.849], ["Ti", 0.3431, 0.1845, 0.6893], ["O", 0.3968, 0.3235, 0.5693], ["Ti", 0.0961, 0.1416, 0.5197], ["Hf", 0.1195, 0.2107, 0.7553], ["Hf", 0.3522, 0.2753, 0.8476], ["Ti", 0.5199, 0.9532, 0.5409], ["O", 0.6565, 0.7183, 0.711], ["Hf", 0.4271, 0.5916, 0.8707], ["O", 0.9572, 0.7583, 0.7679], ["Ti", 0.7313, 0.5328, 0.5975], ["O", 0.2866, 0.8978, 0.6652], ["O", 0.5222, 0.5334, 0.7421], ["O", 0.2253, 0.997, 0.88], ["O", 0.266, 0.2373, 0.9031], ["O", 0.0347, 0.8688, 0.8335], ["O", 0.4285, 0.0946, 0.8444], ["O", 0.9911, 0.2621, 0.5344], ["O", 0.7215, 0.3836, 0.7369], ["Hf", 0.9987, 0.7178, 0.6175], ["O", 0.5611, 0.9236, 0.8735], ["Ti", 0.4405, 0.2084, 0.6046], ["O", 0.3066, 0.1272, 0.6316], ["O", 0.0165, 0.2199, 0.9473], ["O", 0.476, 0.7571, 0.5305], ["Hf", 0.8527, 0.8508, 0.8166], ["O", 0.3757, 0.3773, 0.9874], ["O", 0.7173, 0.679, 0.5615], ["Hf", 0.3635, 0.4962, 0.5928], ["O", 0.7852, 0.4274, 0.8842], ["O", 0.6685, 0.4849, 0.9568], ["Hf", 0.333, 0.9385, 0.7379], ["O", 0.286, 0.4606, 0.8369], ["O", 0.0153, 0.0666, 0.7845], ["O", 0.8594, 0.2673, 0.8133], ["O", 0.91, 0.5318, 0.8098], ["O", 0.8065, 0.9365, 0.7514], ["O", 0.5251, 0.0902, 0.573], ["Ti", 0.671, 0.5363, 0.7074], ["Ti", 0.7972, 0.8036, 0.5308], ["O", 0.2867, 0.5907, 0.5458], ["Ti", 0.5785, 0.629, 0.5249], ["O", 0.1822, 0.6295, 0.7918], ["O", 0.6496, 0.1611, 0.7844], ["O", 0.8667, 0.3723, 0.9832], ["Hf", 0.2856, 0.7132, 0.6765], ["Hf", 0.8335, 0.1173, 0.772], ["O", 0.2494, 0.5583, 0.9498], ["O", 0.3637, 0.9121, 0.5683], ["O", 0.0176, 0.035, 0.4837], ["O", 0.7874, 0.0163, 0.8315], ["Hf", 0.9118, 0.4212, 0.7489], ["O", 0.02, 0.1128, 0.8744], ["O", 0.231, 0.309, 0.7093], ["O", 0.5535, 0.7439, 0.9575], ["Hf", 0.2361, 0.9633, 0.6079], ["O", 0.4717, 0.9831, 0.4858], ["Ti", 0.8716, 0.3638, 0.5172], ["O", 0.1971, 0.0449, 0.9657], ["Hf", 0.3391, 0.5134, 0.7713], ["Hf", 0.5468, 0.7332, 0.7664], ["O", 0.4648, 0.2741, 0.6579], ["Hf", 0.8353, 0.773, 0.7183], ["Ti", 0.1607, 0.4558, 0.678], ["O", 0.7813, 0.2827, 0.4783], ["O", 0.2164, 0.2066, 0.4844], ["O", 0.6228, 0.1276, 0.4477], ["O", 0.8848, 0.8692, 0.9897], ["O", 0.9138, 0.8083, 0.6631], ["O", 0.1325, 0.0637, 0.568], ["O", 0.6339, 0.4895, 0.8165], ["O", 0.6873, 0.9233, 0.54], ["O", 0.6644, 0.5024, 0.6515], ["O", 0.7717, 0.409, 0.5608], ["Hf", 0.6205, 0.3557, 0.9117], ["O", 0.7102, 0.9592, 0.9485], ["O", 0.7182, 0.7285, 0.7967], ["Ti", 0.151, 0.1324, 0.9187], ["O", 0.3288, 0.7482, 0.8872], ["O", 0.9314, 0.8029, 0.5616], ["O", 0.385, 0.6419, 0.6308], ["O", 0.0874, 0.3919, 0.7767], ["O", 0.4285, 0.6427, 0.8078], ["O", 0.1788, 0.8122, 0.7302], ["Ti", 0.1832, 0.6895, 0.9206], ["Ti", 0.1108, 0.0268, 0.8338], ["O", 0.8356, 0.5803, 0.7213], ["O", 0.0061, 0.4309, 0.6938], ["O", 0.3731, 0.3701, 0.4518], ["O", 0.1239, 0.6343, 0.6562], ["O", 0.0434, 0.3708, 0.8737], ["O", 0.2107, 0.1835, 0.813], ["O", 0.0739, 0.7489, 0.9592], ["O", 0.4143, 0.7702, 0.7219], ["O", 0.2725, 0.55, 0.7132], ["O", 0.5542, 0.2401, 0.9566], ["Hf", 0.0871, 0.4966, 0.8331], ["O", 0.1676, 0.7939, 0.5879], ["Ti", 0.1215, 0.7814, 0.7824], ["Ti", 0.2943, 0.7542, 0.5439], ["Hf", 0.6585, 0.8161, 0.9113], ["O", 0.1168, 0.6222, 0.4514], ["O", 0.8649, 0.8659, 0.4595], ["O", 0.8859, 0.5791, 0.6107], ["O", 0.8077, 0.7608, 0.8742], ["Hf", 0.5924, 0.3443, 0.7831], ["O", 0.4559, 0.4295, 0.8964], ["Hf", 0.6219, 0.102, 0.8481], ["O", 0.0949, 0.6318, 0.879], ["O", 0.7153, 0.7079, 0.4828], ["O", 0.5374, 0.5307, 0.4794], ["O", 0.3663, 0.8744, 0.9856], ["O", 0.2227, 0.4216, 0.6261]]}, "structure_after_r2scan": {"lattice_angstrom": [[10.88, 0.0, 0.0], [0.0, 10.88, 0.0], [0.0, 0.0, 30.985]], "sites_fractional": [["Si", 0.9699, 0.9739, 0.4404], ["Si", 0.2719, 0.2706, 0.4405], ["Si", 0.0155, 0.5254, 0.4395], ["Si", 0.2209, 0.7313, 0.4412], ["Si", 0.5217, 0.0289, 0.4388], ["Si", 0.7283, 0.2317, 0.4342], ["Si", 0.4749, 0.477, 0.4378], ["Si", 0.7672, 0.7668, 0.4356], ["Si", 0.1224, 0.375, 0.3986], ["Si", 0.3727, 0.1268, 0.3961], ["Si", 0.1196, 0.8748, 0.3972], ["Si", 0.3691, 0.6266, 0.3977], ["Si", 0.6205, 0.3769, 0.394], ["Si", 0.8727, 0.1198, 0.395], ["Si", 0.621, 0.8773, 0.3963], ["Si", 0.8757, 0.6257, 0.3938], ["Si", 0.0007, 0.2489, 0.3526], ["Si", 0.2479, 0.9993, 0.3526], ["Si", 0.0007, 0.7512, 0.3504], ["Si", 0.2472, 0.4995, 0.3522], ["Si", 0.4984, 0.2486, 0.3504], ["Si", 0.7477, 0.9977, 0.3505], ["Si", 0.4974, 0.7483, 0.3526], ["Si", 0.7486, 0.4998, 0.351], ["Si", 0.125, 0.125, 0.3072], ["Si", 0.375, 0.375, 0.3072], ["Si", 0.125, 0.625, 0.3072], ["Si", 0.375, 0.875, 0.3072], ["Si", 0.625, 0.125, 0.3072], ["Si", 0.875, 0.375, 0.3072], ["Si", 0.625, 0.625, 0.3072], ["Si", 0.875, 0.875, 0.3072], ["Si", 0.0, 0.0, 0.2633], ["Si", 0.25, 0.25, 0.2633], ["Si", 0.0, 0.5, 0.2633], ["Si", 0.25, 0.75, 0.2633], ["Si", 0.5, 0.0, 0.2633], ["Si", 0.75, 0.25, 0.2633], ["Si", 0.5, 0.5, 0.2633], ["Si", 0.75, 0.75, 0.2633], ["Si", 0.125, 0.375, 0.2195], ["Si", 0.375, 0.125, 0.2195], ["Si", 0.125, 0.875, 0.2195], ["Si", 0.375, 0.625, 0.2195], ["Si", 0.625, 0.375, 0.2195], ["Si", 0.875, 0.125, 0.2195], ["Si", 0.625, 0.875, 0.2195], ["Si", 0.875, 0.625, 0.2195], ["Si", 0.0, 0.25, 0.1756], ["Si", 0.25, 0.0, 0.1756], ["Si", 0.0, 0.75, 0.1756], ["Si", 0.25, 0.5, 0.1756], ["Si", 0.5, 0.25, 0.1756], ["Si", 0.75, 0.0, 0.1756], ["Si", 0.5, 0.75, 0.1756], ["Si", 0.75, 0.5, 0.1756], ["Si", 0.125, 0.125, 0.1317], ["Si", 0.375, 0.375, 0.1317], ["Si", 0.125, 0.625, 0.1317], ["Si", 0.375, 0.875, 0.1317], ["Si", 0.625, 0.125, 0.1317], ["Si", 0.875, 0.375, 0.1317], ["Si", 0.625, 0.625, 0.1317], ["Si", 0.875, 0.875, 0.1317], ["Si", 0.9974, 0.0047, 0.0877], ["Si", 0.2482, 0.2515, 0.0855], ["Si", 0.0013, 0.499, 0.0852], ["Si", 0.2541, 0.745, 0.0891], ["Si", 0.5028, 0.003, 0.0885], ["Si", 0.7529, 0.2433, 0.0875], ["Si", 0.5011, 0.5026, 0.0885], ["Si", 0.7523, 0.7446, 0.0866], ["Si", 0.126, 0.3782, 0.0377], ["Si", 0.3824, 0.1283, 0.0434], ["Si", 0.1306, 0.8766, 0.0498], ["Si", 0.3814, 0.6283, 0.0426], ["Si", 0.6262, 0.373, 0.0481], ["Si", 0.874, 0.1227, 0.0385], ["Si", 0.6277, 0.8774, 0.0456], ["Si", 0.8758, 0.6203, 0.039], ["Si", 0.9772, 0.2702, 0.995], ["Si", 0.272, 0.979, 0.0062], ["Si", 0.9984, 0.7731, 0.0042], ["Si", 0.2813, 0.4879, 0.997], ["Si", 0.4865, 0.2778, 0.0013], ["Si", 0.7738, 0.9624, 0.9977], ["Si", 0.4825, 0.7817, 0.0014], ["Si", 0.7594, 0.4676, 0.9995], ["O", 0.4195, 0.3424, 0.7818], ["O", 0.9472, 0.2386, 0.7362], ["O", 0.2252, 0.0864, 0.7219], ["O", 0.2598, 0.792, 0.488], ["Hf", 0.7701, 0.5793, 0.8479], ["O", 0.2537, 0.9232, 0.8006], ["O", 0.454, 0.0798, 0.719], ["O", 0.7312, 0.1949, 0.8952], ["Hf", 0.9088, 0.2694, 0.8805], ["O", 0.5659, 0.5392, 0.5711], ["O", 0.4817, 0.8912, 0.791], ["O", 0.5645, 0.2829, 0.8478], ["O", 0.6043, 0.6492, 0.8797], ["O", 0.9498, 0.4863, 0.485], ["Hf", 0.3873, 0.922, 0.8501], ["Ti", 0.3596, 0.1883, 0.6904], ["O", 0.4278, 0.3291, 0.5731], ["Ti", 0.1026, 0.1411, 0.5195], ["Hf", 0.1339, 0.216, 0.756], ["Hf", 0.3658, 0.2792, 0.8495], ["Ti", 0.5346, 0.9567, 0.5411], ["O", 0.6695, 0.7229, 0.7119], ["Hf", 0.4342, 0.5924, 0.8715], ["O", 0.9674, 0.7572, 0.7688], ["Ti", 0.7468, 0.5384, 0.5967], ["O", 0.299, 0.9021, 0.6657], ["O", 0.5337, 0.5362, 0.7421], ["O", 0.2361, 0.9999, 0.8806], ["O", 0.2759, 0.2374, 0.9041], ["O", 0.0443, 0.8732, 0.8335], ["O", 0.4401, 0.0975, 0.8461], ["O", 0.9978, 0.2623, 0.5338], ["O", 0.7363, 0.391, 0.7378], ["Hf", 0.0127, 0.7251, 0.617], ["O", 0.57, 0.9237, 0.8744], ["Ti", 0.4677, 0.2105, 0.6074], ["O", 0.3284, 0.132, 0.6323], ["O", 0.0184, 0.2215, 0.9468], ["O", 0.4902, 0.7654, 0.5313], ["Hf", 0.862, 0.8499, 0.818], ["O", 0.3798, 0.3781, 0.9881], ["O", 0.7374, 0.6783, 0.5584], ["Hf", 0.384, 0.503, 0.5932], ["O", 0.7955, 0.4291, 0.8859], ["O", 0.6729, 0.4866, 0.9575], ["Hf", 0.3439, 0.9414, 0.7384], ["O", 0.293, 0.4622, 0.8375], ["O", 0.0314, 0.0701, 0.784], ["O", 0.8755, 0.2567, 0.8186], ["O", 0.9195, 0.5308, 0.81], ["O", 0.8219, 0.9385, 0.7529], ["O", 0.5473, 0.0893, 0.5759], ["Ti", 0.6834, 0.5419, 0.7072], ["Ti", 0.8137, 0.8076, 0.528], ["O", 0.3026, 0.5991, 0.5478], ["Ti", 0.5914, 0.6358, 0.5236], ["O", 0.1932, 0.6347, 0.7932], ["O", 0.6646, 0.1654, 0.7852], ["O", 0.8669, 0.3692, 0.9835], ["Hf", 0.299, 0.7179, 0.6762], ["Hf", 0.848, 0.1209, 0.774], ["O", 0.2557, 0.558, 0.9498], ["O", 0.3782, 0.9183, 0.5689], ["O", 0.0218, 0.0321, 0.4849], ["O", 0.7965, 0.0142, 0.8327], ["Hf", 0.9268, 0.4289, 0.7474], ["O", 0.0322, 0.1138, 0.875], ["O", 0.2488, 0.3146, 0.7103], ["O", 0.5522, 0.7448, 0.9569], ["Hf", 0.2508, 0.9709, 0.6081], ["O", 0.4785, 0.9898, 0.4873], ["Ti", 0.8789, 0.365, 0.5171], ["O", 0.1984, 0.0436, 0.9666], ["Hf", 0.3466, 0.5138, 0.7717], ["Hf", 0.5568, 0.7334, 0.767], ["O", 0.4882, 0.2726, 0.6617], ["Hf", 0.8485, 0.778, 0.7186], ["Ti", 0.1776, 0.4608, 0.6771], ["O", 0.7848, 0.2866, 0.4787], ["O", 0.2217, 0.2075, 0.4849], ["O", 0.6275, 0.1303, 0.4493], ["O", 0.8908, 0.8692, 0.9906], ["O", 0.9306, 0.8134, 0.6638], ["O", 0.146, 0.0712, 0.569], ["O", 0.6462, 0.4888, 0.817], ["O", 0.7013, 0.9228, 0.5388], ["O", 0.6786, 0.5091, 0.6513], ["O", 0.7851, 0.4092, 0.5629], ["Hf", 0.6281, 0.3564, 0.9127], ["O", 0.7156, 0.9561, 0.9493], ["O", 0.7268, 0.7286, 0.7975], ["Ti", 0.1606, 0.1321, 0.9191], ["O", 0.3359, 0.7483, 0.8876], ["O", 0.9433, 0.8082, 0.5614], ["O", 0.4053, 0.6417, 0.6336], ["O", 0.1029, 0.3989, 0.7762], ["O", 0.4395, 0.6402, 0.8084], ["O", 0.1898, 0.815, 0.7307], ["Ti", 0.1892, 0.6904, 0.9215], ["Ti", 0.1226, 0.0306, 0.8337], ["O", 0.8499, 0.5859, 0.7199], ["O", 0.0229, 0.4332, 0.6926], ["O", 0.3749, 0.3737, 0.4538], ["O", 0.1392, 0.6376, 0.6546], ["O", 0.0534, 0.3754, 0.8752], ["O", 0.2219, 0.1884, 0.8137], ["O", 0.0799, 0.7477, 0.9604], ["O", 0.4258, 0.774, 0.7224], ["O", 0.282, 0.5567, 0.7138], ["O", 0.5585, 0.2425, 0.9571], ["Hf", 0.0962, 0.4987, 0.8341], ["O", 0.1828, 0.8019, 0.5881], ["Ti", 0.1313, 0.7851, 0.7829], ["Ti", 0.3083, 0.7622, 0.543], ["Hf", 0.6645, 0.8142, 0.9122], ["O", 0.1195, 0.6261, 0.4537], ["O", 0.8698, 0.8657, 0.4596], ["O", 0.9008, 0.5867, 0.6109], ["O", 0.8163, 0.759, 0.8751], ["Hf", 0.6042, 0.3462, 0.7831], ["O", 0.4616, 0.4267, 0.8956], ["Hf", 0.6348, 0.1038, 0.8493], ["O", 0.1001, 0.6342, 0.8796], ["O", 0.7207, 0.7089, 0.4817], ["O", 0.5365, 0.5366, 0.4804], ["O", 0.3679, 0.8746, 0.9867], ["O", 0.2445, 0.4235, 0.6262]]}, "definitions": "The barrier for holes is the channel's valence edge less the insulator's, and that for electrons is the insulator's conduction edge less the channel's. By our own rule, the glass's valence edge passes over one filled level for every 20 anions, which in oxides usually puts it 0.2 to 0.7 eV under the highest, and with nitrogen can put it further. Its conduction edge passes over up to as many empty levels that are spread over fewer than ten atoms.", "run_times": ["r²SCAN and HSE06 on the channel's crystal in our DFT code (8 atoms): 26 s on 16 vCPUs (Intel Xeon).", "melt, quench and vibrations of the glass with PET-MAD, 6 runs (105 atoms): 1,919 to 3,175 s each on 4 vCPUs (AMD EPYC).", "r²SCAN relaxation of the glass in our DFT code, 6 runs (105 atoms): 136 to 359 s each on 16 vCPUs (AMD EPYC).", "levels of the glass in our DFT code, once with HSE06 and twice with dielectric-dependent PBE0, 6 runs (105 atoms): 445 to 846 s each on 16 vCPUs (AMD EPYC, Intel Xeon).", "melt and quench of the insulator on the channel with PET-MAD, 10 runs (215 atoms): 458 to 1,498 s each on 16 vCPUs (AMD EPYC, Intel Xeon).", "r²SCAN relaxation of the stack in our DFT code, 10 runs (215 atoms): 150 to 654 s each on 16 vCPUs (AMD EPYC, Intel Xeon)."]}